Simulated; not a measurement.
{"formula": "ThN", "space_group": "Fm-3m", "property": "relaxed structure and ground state", "method": {"name": "SCAN", "program": "VASP 6.6.1", "in_general": "The crystal is relaxed with density functional theory in VASP, a plane-wave PAW code, using SCAN, a meta-GGA functional, with spin. DFT starts from a learned potential's guess (PET-MAD or PET-OMat) where that lies near the starting structure, and from the starting structure too where the guess goes far. A few collinear magnetic orders are tried wherever a moment survives, and the relaxation keeps the starting symmetry unless such an order lowers it. All this is at 0 K, for perfectly ordered crystals, without zero-point energy, spin–orbit coupling, a Hubbard U or long-range dispersion forces. VASP gives the energies, forces and stresses, and our own optimiser moves the atoms and the cell, with the stress corrected for the finite cutoff."}, "notes": ["Thorium has no stable isotope, so this crystal is radioactive."], "values": {"volume_Å3_per_atom": 17.18, "density_g_per_cm3": 11.89, "formation_energy_eV_per_atom": -1.693, "band_gap_eV": 0.0, "magnetic_order": "none"}, "structure": {"cell": {"a": 5.16}, "sites": [["Th", "4a", 0, 0, 0], ["N", "4b", 0.5, 0.5, 0.5]], "relaxed_in": "SCAN", "starting_structure": "a measured one from the Crystallography Open Database", "before_relaxation": {"space_group": "Fm-3m", "cell": {"a": 5.15}, "sites": [["Th", "4a", 0, 0, 0], ["N", "4b", 0.5, 0.5, 0.5]]}}, "measured": ["Measured at an unlisted temperature: a = 5.150 Å (Holleck and Smailos, Journal of Nuclear Materials 91, 237, 1980; COD 1538279). The relaxed volume is 0.6% larger."], "notes_on_the_results": {"notes": ["Relaxed ThN: space group Fm-3m, 2 atoms in the primitive cell, 17.18 Å³ per atom, 11.89 g/cm³", "Neighbours: Th has 6 N at 2.58 Å and 12 Th at 3.65 Å [ThN₆ octahedron]. N has 6 Th at 2.58 Å.", "Formation energy: −1.693 eV per atom, from fcc Th (space group Fm-3m) and N₂ molecules.", "Magnetism: no moments. No lower state came from starting with parallel spins. The first, coarse run had moments, which died in the relaxation.", "Band gap (SCAN): none, so it is a metal. The density of states at the Fermi level, averaged over about 0.1 eV, is 0.51 per eV per atom."]}, "run_times": {"this_calculation": ["VASP, SCAN single point, 3 runs (2 atoms, light settings): from 24 s (11×11×11 k-mesh) to 49 s (11×11×11 k-mesh, spin-polarised) on 4 vCPUs (Intel Xeon), summing to 1.7 min.", "The learned potential PET-OMat, finite-difference Hessian to precondition DFT's relaxation, 3 runs (2 atoms): 8 to 12 s each on 4 vCPUs (Intel Xeon), summing to 29 s.", "VASP, SCAN relaxation, 3 runs (2 atoms): from 2.7 min to 3.1 min (both of those: 11×11×11 k-mesh, spin-polarised, 2 steps) on 4 vCPUs (Intel Xeon), summing to 8.8 min.", "VASP, SCAN single point with band energies (2 atoms, 11×11×11 k-mesh, bands at 132 k-points): 97 s on 4 vCPUs (Intel Xeon).", "Together these used 51 vCPU-minutes."]}}